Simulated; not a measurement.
{"material": "MoRh₃ on Ge(110)", "family": "metallic compounds on silicon and germanium", "design": {"semiconductor": "Ge", "face": "(110)", "contact": "MoRh3"}, "name": "MoRh₃ on Ge(110)", "semiconductor": "Ge", "semiconductor_face": "(110)", "contact": "MoRh3", "contact_structure": "relaxed from COD 1523677", "contact_space_group": "P6_3/mmc", "spin": "none, so any magnetic order is left out", "terminating_element": null, "segregated_element": null, "method": "Periodic cells of alternating semiconductor and contact, each with two interfaces and its own orientation of the contact, which takes the strain. The learned potential PET-MAD chose each cell's endings and arrangement. Our DFT code then relaxed all but the semiconductor's middle in r²SCAN (PAW, 480 eV). A barrier joins r²SCAN's Fermi level to the bulk's HSE06 band edges through the electrostatic potential in that middle, with spin–orbit coupling in the valence edge. It and the interface energy are means of the cell's two interfaces. The interface energy is against the bulk semiconductor and the strained contact, whose strain energy is the learned potential's, at the chemical potentials given, which are in the middle of any range that is left free, and against the pure element for any added atoms. That with no reservoir has each cell at the potentials that favour it least, of those that the two crystals allow. A relaxation has settled once its forces are under 0.12 eV/Å and the next step promises under 0.03 eV, or once they are under 0.35 eV/Å and two steps have gained under 0.03 eV.", "check_against_measurements": {"summary": "This method failed its comparison with measurements on such contacts. Against published barriers of 12 compound contacts on Si and Ge, half of them sputtered nitrides and most with one reading, it was 0.30 eV off (root mean square). The difference between two contacts was 0.36 eV off, which is worse than the 0.26 eV of predicting none, and had the right sign in only 7 of 18 pairs that differ by 0.2 eV or more. Three of the nitrides, including the worst miss, had an amorphous layer at the interface, which the calculation lacks, but it fails without them too. SiGe and interface energies are unchecked. So these values are this method's, and aren't known to be a real contact's.", "properties": {}}, "known_limit": "In the comparison with measurements, six of the seven contacts on Ge whose electron barriers were calculated under 0.35 eV measure 0.49 to 0.60 eV. So a low calculated electron barrier on Ge, or a high one for holes, is probably not a real contact's.", "notes": ["every interface is clean and at 0 K; the search lets the outer 3 to 4 Å of each crystal mix, which for a reactive metal can take up most or all of the contact, as that may be only 11 Å thick", "the search is short and can miss the lowest arrangement, and the barriers have no image lowering or band bending", "the k-mesh is shifted to leave out the zone's centre, so states at a band's very edge aren't sampled; a negative barrier means that the Fermi level lies in the band, and its size is rough", "VASP supplied the band edges' small steps from the k-mesh to the true extrema, and the spin–orbit shift"], "caution": "Some of these results are doubtful; see the notes after them.", "electron_barrier_eV": 0.7, "hole_barrier_eV": -0.04, "hse06_band_gap_eV": 0.65, "interface_energy_J_per_m2": -0.05, "interface_energy_with_no_reservoir_J_per_m2": 0.23, "values_are": "means over the cells", "cells_without_a_result": 0, "barrier_standard_error_eV": 0.1, "barrier_standard_error_is": "from the 0.14 eV by which such a contact's cells usually scatter", "chemical_potentials_against_the_elements_eV": {"Ge": 0.0, "Mo": -0.52, "Rh": -0.17}, "cells": [{"contact_face": "(10-10)", "contact_strains_percent": [1.6, -5.3], "area_angstrom2": 91.1, "formula": "Ge103Mo16Rh65", "electron_barrier_eV": 0.64, "hole_barrier_eV": 0.01, "interface_energy_J_per_m2": -0.09, "depth_of_the_deepest_atom_whose_bonding_differs_from_the_bulks_angstrom": 3.9, "k_mesh": [4, 2, 1], "largest_force_eV_per_angstrom": 0.044, "relaxation_settled": true, "thickest_mixed_layer_angstrom": 1.9, "contact_atoms": 81, "contact_atoms_over_3.6_angstrom_from_the_semiconductors": 32, "structure_from_the_learned_potential": {"lattice_angstrom": [[4.013, 5.676, 0.0], [-12.04, 5.676, 0.0], [0.515, 2.771, 37.056]], "species": ["Rh", "Rh", "Rh", "Rh", "Mo", "Mo", "Mo", "Mo", "Rh", "Rh", "Rh", "Rh", "Rh", "Rh", "Rh", "Rh", "Ge", "Ge", "Ge", "Ge", "Ge", "Ge", "Ge", "Ge", "Rh", "Rh", "Rh", "Rh", "Rh", "Rh", "Rh", "Rh", "Ge", "Ge", "Ge", "Ge", "Ge", "Ge", "Ge", "Ge", "Ge", "Ge", "Ge", "Ge", "Ge", "Ge", "Ge", "Ge", "Ge", "Ge", "Ge", "Ge", "Ge", "Ge", "Ge", "Ge", "Ge", "Ge", "Ge", "Ge", "Ge", "Ge", "Ge", "Ge", "Ge", "Ge", "Ge", "Ge", "Ge", "Ge", "Ge", "Ge", "Ge", "Ge", "Ge", "Ge", "Ge", "Ge", "Ge", "Ge", "Ge", "Ge", "Ge", "Ge", "Ge", "Ge", "Ge", "Ge", "Ge", "Ge", "Ge", "Ge", "Ge", "Ge", "Ge", "Ge", "Ge", "Ge", "Ge", "Ge", "Ge", "Ge", "Ge", "Ge", "Ge", "Ge", "Ge", "Ge", "Ge", "Ge", "Ge", "Ge", "Ge", "Ge", "Ge", "Ge", "Ge", "Ge", "Ge", "Ge", "Rh", "Rh", "Rh", "Rh", "Ge", "Rh", "Ge", "Ge", "Rh", "Ge", "Rh", "Rh", "Ge", "Rh", "Ge", "Ge", "Rh", "Rh", "Rh", "Rh", "Rh", "Rh", "Rh", "Rh", "Mo", "Rh", "Mo", "Mo", "Mo", "Rh", "Rh", "Rh", "Rh", "Rh", "Rh", "Rh", "Mo", "Mo", "Mo", "Mo", "Rh", "Rh", "Rh", "Rh", "Rh", "Rh", "Rh", "Rh", "Rh", "Rh", "Rh", "Rh", "Rh", "Rh", "Rh", "Rh", "Mo", "Mo", "Mo", "Mo", "Rh", "Rh", "Rh", "Rh"], "cartesian_positions_angstrom": [[-7.178, 9.736, -15.497], [-0.306, 2.686, -15.476], [-1.15, 6.855, -15.442], [-6.275, 5.492, -15.424], [-8.742, 4.804, -15.417], [-2.727, 1.949, -15.385], [-3.732, 6.17, -15.352], [2.304, 3.373, -15.434], [-10.538, 6.628, -14.684], [-2.948, 8.597, -14.548], [3.09, 5.769, -14.592], [-4.501, 3.743, -14.534], [-8.044, 7.317, -14.574], [0.583, 5.048, -14.489], [-5.494, 7.964, -14.423], [-1.995, 4.46, -14.344], [-1.852, 6.8, -13.128], [0.568, 2.83, -13.151], [-7.605, 9.554, -13.136], [-5.807, 5.922, -13.049], [-4.327, 9.466, -12.762], [-9.246, 5.985, -12.741], [1.748, 6.42, -12.722], [-3.495, 3.678, -12.365], [-11.567, 6.217, -12.057], [2.322, 4.14, -11.93], [-5.978, 3.74, -11.862], [-7.584, 7.461, -11.785], [-4.152, 7.342, -11.76], [-1.39, 2.776, -11.721], [-0.067, 7.195, -11.317], [-2.211, 5.387, -11.224], [-9.908, 7.692, -10.686], [0.094, 4.704, -10.687], [-7.216, 5.358, -10.323], [-4.518, 5.201, -10.293], [-2.213, 7.597, -10.168], [-5.861, 7.522, -10.071], [3.429, 5.361, -10.066], [-2.15, 1.517, -9.782], [-10.038, 8.357, -8.142], [0.083, 4.267, -8.144], [-7.982, 4.382, -8.094], [-4.052, 4.263, -8.02], [-8.084, 9.87, -7.996], [-6.068, 2.864, -7.937], [-5.975, 8.638, -7.949], [-1.985, 2.963, -7.886], [-6.02, 7.095, -6.02], [-2.007, 7.095, -6.02], [-10.033, 7.095, -6.02], [-2.007, 1.419, -6.02], [-8.027, 5.676, -6.02], [-4.013, 5.676, -6.02], [0.0, 0.0, -6.02], [0.0, 5.676, -6.02], [-8.027, 4.257, -4.013], [-4.013, 4.257, -4.013], [-8.027, 9.932, -4.013], [0.0, 4.257, -4.013], [-6.02, 8.514, -4.013], [-6.02, 2.838, -4.013], [2.007, 2.838, -4.013], [-2.007, 2.838, -4.013], [-6.02, 7.095, -2.007], [-2.007, 7.095, -2.007], [-10.033, 7.095, -2.007], [-2.007, 1.419, -2.007], [-8.027, 5.676, -2.007], [-4.013, 5.676, -2.007], [0.0, 0.0, -2.007], [0.0, 5.676, -2.007], [-8.027, 4.257, 0.0], [-4.013, 4.257, 0.0], [-8.027, 9.932, 0.0], [0.0, 4.257, 0.0], [-6.02, 8.514, 0.0], [-6.02, 2.838, 0.0], [2.007, 2.838, 0.0], [-2.007, 2.838, 0.0], [-6.02, 7.095, 2.007], [-2.007, 7.095, 2.007], [-10.033, 7.095, 2.007], [-2.007, 1.419, 2.007], [-8.027, 5.676, 2.007], [-4.013, 5.676, 2.007], [0.0, 0.0, 2.007], [0.0, 5.676, 2.007], [-8.027, 4.257, 4.013], [-4.013, 4.257, 4.013], [-8.027, 9.932, 4.013], [0.0, 4.257, 4.013], [-6.02, 8.514, 4.013], [-6.02, 2.838, 4.013], [2.007, 2.838, 4.013], [-2.007, 2.838, 4.013], [-6.02, 7.095, 6.02], [-2.007, 7.095, 6.02], [-10.033, 7.095, 6.02], [-2.007, 1.419, 6.02], [-8.027, 5.676, 6.02], [-4.013, 5.676, 6.02], [0.0, 0.0, 6.02], [0.0, 5.676, 6.02], [2.023, 2.985, 7.85], [-6.053, 8.526, 7.99], [-4.038, 4.146, 7.972], [-8.028, 4.215, 8.084], [0.049, 4.414, 8.113], [-2.004, 2.728, 8.161], [-2.041, 8.383, 8.169], [-7.991, 10.018, 8.119], [-10.242, 7.084, 9.693], [0.789, 6.405, 9.619], [-6.086, 7.155, 9.999], [-4.379, 5.31, 10.071], [-8.443, 5.442, 10.223], [-1.572, 7.005, 10.289], [-0.582, 2.118, 10.386], [-8.713, 9.983, 10.608], [-8.249, 7.669, 11.319], [-2.376, 5.0, 11.515], [2.126, 6.176, 11.642], [-5.023, 4.178, 12.11], [-3.27, 8.982, 12.047], [-5.523, 8.062, 12.166], [0.048, 5.157, 12.298], [-10.571, 7.179, 12.397], [-9.005, 5.138, 12.679], [-3.101, 2.572, 12.716], [-0.612, 2.877, 12.727], [-1.45, 7.255, 12.862], [-6.634, 5.974, 12.966], [2.315, 3.749, 12.93], [-3.86, 6.322, 12.969], [-7.234, 9.777, 12.976], [0.049, 0.748, 14.344], [1.544, 5.81, 14.434], [-3.467, 4.323, 14.49], [-4.434, 8.612, 14.531], [-0.988, 5.083, 14.51], [-5.977, 3.67, 14.562], [-9.436, 7.172, 14.548], [-6.953, 7.906, 14.576], [-1.687, 2.544, 15.274], [0.78, 3.275, 15.223], [-7.745, 5.385, 15.372], [-2.684, 6.869, 15.363], [-8.772, 9.687, 15.334], [-0.197, 7.547, 15.312], [-6.215, 10.395, 15.309], [-5.193, 6.122, 15.399], [-8.216, 7.546, 16.913], [2.802, 6.128, 16.862], [-2.226, 4.701, 16.883], [-3.21, 8.964, 16.945], [-5.714, 8.262, 16.864], [-10.746, 6.838, 16.782], [0.287, 5.407, 16.793], [-4.712, 3.995, 16.856], [-7.474, 10.032, 17.698], [-0.466, 2.916, 17.65], [-1.454, 7.176, 17.712], [-6.474, 5.755, 17.744], [-8.98, 5.075, 17.721], [2.048, 3.658, 17.652], [-2.964, 2.226, 17.705], [-3.956, 6.495, 17.752], [-6.982, 7.887, 19.283], [0.037, 0.804, 19.258], [-0.978, 5.045, 19.248], [-5.986, 3.628, 19.329], [-4.452, 8.616, 19.332], [-9.471, 7.211, 19.241], [1.558, 5.78, 19.27], [-3.454, 4.367, 19.287], [-6.225, 10.378, 20.12], [0.787, 3.294, 20.074], [-0.198, 7.545, 20.124], [-5.228, 6.117, 20.143], [-7.746, 5.42, 20.162], [-8.727, 9.677, 20.06], [-1.71, 2.588, 20.092], [-2.693, 6.834, 20.171]]}, "structure_relaxed_in_r2scan": {"lattice_angstrom": [[4.013, 5.676, 0.0], [-12.04, 5.676, 0.0], [0.513, 2.736, 37.049]], "species": ["Rh", "Rh", "Rh", "Rh", "Mo", "Mo", "Mo", "Mo", "Rh", "Rh", "Rh", "Rh", "Rh", "Rh", "Rh", "Rh", "Ge", "Ge", "Ge", "Ge", "Ge", "Ge", "Ge", "Ge", "Rh", "Rh", "Rh", "Rh", "Rh", "Rh", "Rh", "Rh", "Ge", "Ge", "Ge", "Ge", "Ge", "Ge", "Ge", "Ge", "Ge", "Ge", "Ge", "Ge", "Ge", "Ge", "Ge", "Ge", "Ge", "Ge", "Ge", "Ge", "Ge", "Ge", "Ge", "Ge", "Ge", "Ge", "Ge", "Ge", "Ge", "Ge", "Ge", "Ge", "Ge", "Ge", "Ge", "Ge", "Ge", "Ge", "Ge", "Ge", "Ge", "Ge", "Ge", "Ge", "Ge", "Ge", "Ge", "Ge", "Ge", "Ge", "Ge", "Ge", "Ge", "Ge", "Ge", "Ge", "Ge", "Ge", "Ge", "Ge", "Ge", "Ge", "Ge", "Ge", "Ge", "Ge", "Ge", "Ge", "Ge", "Ge", "Ge", "Ge", "Ge", "Ge", "Ge", "Ge", "Ge", "Ge", "Ge", "Ge", "Ge", "Ge", "Ge", "Ge", "Ge", "Ge", "Ge", "Ge", "Rh", "Rh", "Rh", "Rh", "Ge", "Rh", "Ge", "Ge", "Rh", "Ge", "Rh", "Rh", "Ge", "Rh", "Ge", "Ge", "Rh", "Rh", "Rh", "Rh", "Rh", "Rh", "Rh", "Rh", "Mo", "Rh", "Mo", "Mo", "Mo", "Rh", "Rh", "Rh", "Rh", "Rh", "Rh", "Rh", "Mo", "Mo", "Mo", "Mo", "Rh", "Rh", "Rh", "Rh", "Rh", "Rh", "Rh", "Rh", "Rh", "Rh", "Rh", "Rh", "Rh", "Rh", "Rh", "Rh", "Mo", "Mo", "Mo", "Mo", "Rh", "Rh", "Rh", "Rh"], "cartesian_positions_angstrom": [[-7.148, 9.741, -15.512], [-0.335, 2.694, -15.479], [-1.11, 6.91, -15.45], [-6.324, 5.51, -15.465], [-8.741, 4.824, -15.39], [-2.716, 1.974, -15.361], [-3.725, 6.197, -15.381], [2.292, 3.391, -15.439], [-10.534, 6.696, -14.65], [-2.954, 8.597, -14.547], [3.095, 5.751, -14.584], [-4.522, 3.853, -14.51], [-8.062, 7.374, -14.535], [0.599, 5.036, -14.466], [-5.469, 7.929, -14.441], [-2.01, 4.552, -14.383], [-1.809, 6.826, -13.139], [0.547, 2.862, -13.158], [-7.627, 9.561, -13.156], [-5.744, 5.869, -13.097], [-4.338, 9.444, -12.759], [-9.268, 5.967, -12.732], [1.752, 6.394, -12.694], [-3.445, 3.686, -12.394], [-11.596, 6.221, -12.057], [2.334, 4.111, -11.897], [-5.955, 3.691, -11.849], [-7.624, 7.442, -11.778], [-4.154, 7.333, -11.735], [-1.373, 2.776, -11.702], [-0.035, 7.245, -11.256], [-2.167, 5.422, -11.247], [-9.932, 7.664, -10.645], [0.103, 4.743, -10.621], [-7.18, 5.333, -10.337], [-4.498, 5.188, -10.314], [-2.219, 7.582, -10.146], [-5.883, 7.498, -10.07], [3.449, 5.339, -10.055], [-2.1, 1.511, -9.766], [-10.045, 8.354, -8.121], [0.089, 4.262, -8.111], [-7.994, 4.387, -8.097], [-4.064, 4.266, -8.024], [-8.078, 9.859, -7.981], [-6.086, 2.877, -7.921], [-5.975, 8.622, -7.954], [-1.994, 2.98, -7.875], [-6.02, 7.095, -6.02], [-2.007, 7.095, -6.02], [-10.033, 7.095, -6.02], [-2.007, 1.419, -6.02], [-8.027, 5.676, -6.02], [-4.013, 5.676, -6.02], [0.0, 0.0, -6.02], [0.0, 5.676, -6.02], [-8.027, 4.257, -4.013], [-4.013, 4.257, -4.013], [-8.027, 9.932, -4.013], [0.0, 4.257, -4.013], [-6.02, 8.514, -4.013], [-6.02, 2.838, -4.013], [2.007, 2.838, -4.013], [-2.007, 2.838, -4.013], [-6.02, 7.095, -2.007], [-2.007, 7.095, -2.007], [-10.033, 7.095, -2.007], [-2.007, 1.419, -2.007], [-8.027, 5.676, -2.007], [-4.013, 5.676, -2.007], [0.0, 0.0, -2.007], [0.0, 5.676, -2.007], [-8.027, 4.257, 0.0], [-4.013, 4.257, 0.0], [-8.027, 9.932, 0.0], [0.0, 4.257, 0.0], [-6.02, 8.514, 0.0], [-6.02, 2.838, 0.0], [2.007, 2.838, 0.0], [-2.007, 2.838, 0.0], [-6.02, 7.095, 2.007], [-2.007, 7.095, 2.007], [-10.033, 7.095, 2.007], [-2.007, 1.419, 2.007], [-8.027, 5.676, 2.007], [-4.013, 5.676, 2.007], [0.0, 0.0, 2.007], [0.0, 5.676, 2.007], [-8.027, 4.257, 4.013], [-4.013, 4.257, 4.013], [-8.027, 9.932, 4.013], [0.0, 4.257, 4.013], [-6.02, 8.514, 4.013], [-6.02, 2.838, 4.013], [2.007, 2.838, 4.013], [-2.007, 2.838, 4.013], [-6.02, 7.095, 6.02], [-2.007, 7.095, 6.02], [-10.033, 7.095, 6.02], [-2.007, 1.419, 6.02], [-8.027, 5.676, 6.02], [-4.013, 5.676, 6.02], [0.0, 0.0, 6.02], [0.0, 5.676, 6.02], [1.989, 2.954, 7.886], [-6.035, 8.5, 8.012], [-4.007, 4.155, 7.961], [-8.026, 4.226, 8.067], [0.045, 4.427, 8.084], [-1.945, 2.785, 8.12], [-2.027, 8.406, 8.15], [-7.999, 9.954, 8.077], [-10.248, 7.044, 9.742], [0.798, 6.401, 9.69], [-6.098, 7.114, 10.016], [-4.377, 5.282, 10.079], [-8.357, 5.502, 10.215], [-1.508, 7.143, 10.332], [-0.668, 2.093, 10.378], [-8.625, 10.01, 10.564], [-8.284, 7.726, 11.35], [-2.328, 5.069, 11.449], [2.177, 6.1, 11.69], [-4.954, 4.04, 12.073], [-3.269, 8.964, 11.999], [-5.526, 8.043, 12.179], [0.075, 5.059, 12.304], [-10.614, 7.139, 12.366], [-8.876, 5.106, 12.703], [-3.15, 2.39, 12.85], [-0.7, 2.824, 12.764], [-1.559, 7.208, 12.955], [-6.54, 5.921, 12.974], [2.294, 3.706, 12.954], [-3.891, 6.267, 12.921], [-7.24, 9.864, 12.966], [0.044, 0.737, 14.35], [1.521, 5.82, 14.425], [-3.469, 4.302, 14.471], [-4.419, 8.577, 14.501], [-0.993, 5.059, 14.492], [-6.0, 3.717, 14.508], [-9.454, 7.154, 14.51], [-6.969, 7.89, 14.512], [-1.689, 2.531, 15.321], [0.783, 3.261, 15.244], [-7.756, 5.384, 15.387], [-2.698, 6.835, 15.386], [-8.776, 9.683, 15.331], [-0.235, 7.555, 15.313], [-6.219, 10.365, 15.309], [-5.202, 6.113, 15.372], [-8.227, 7.531, 16.881], [2.798, 6.114, 16.863], [-2.228, 4.688, 16.872], [-3.214, 8.95, 16.946], [-5.726, 8.247, 16.808], [-10.747, 6.823, 16.75], [0.28, 5.4, 16.768], [-4.716, 3.99, 16.819], [-7.477, 10.007, 17.695], [-0.464, 2.893, 17.664], [-1.458, 7.15, 17.716], [-6.471, 5.717, 17.736], [-8.993, 5.069, 17.704], [2.039, 3.666, 17.651], [-2.975, 2.218, 17.701], [-3.977, 6.509, 17.756], [-6.979, 7.866, 19.244], [0.038, 0.78, 19.266], [-0.972, 5.019, 19.238], [-5.981, 3.609, 19.325], [-4.46, 8.618, 19.324], [-9.484, 7.217, 19.218], [1.546, 5.78, 19.277], [-3.469, 4.361, 19.255], [-6.234, 10.365, 20.144], [0.79, 3.274, 20.121], [-0.202, 7.538, 20.178], [-5.231, 6.113, 20.165], [-7.75, 5.424, 20.122], [-8.728, 9.655, 20.055], [-1.717, 2.587, 20.069], [-2.705, 6.795, 20.154]]}}, {"contact_face": "(10-11)", "contact_strains_percent": [3.9, -6.2], "area_angstrom2": 68.3, "formula": "Ge84Mo12Rh51", "electron_barrier_eV": 0.75, "hole_barrier_eV": -0.1, "interface_energy_J_per_m2": -0.01, "k_mesh": [6, 2, 1], "largest_force_eV_per_angstrom": 0.038, "relaxation_settled": true, "thickest_mixed_layer_angstrom": 3.5, "contact_atoms": 63, "contact_atoms_over_3.6_angstrom_from_the_semiconductors": 30, "structure_from_the_learned_potential": {"lattice_angstrom": [[0.0, 5.676, 0.0], [-12.04, 0.0, 0.0], [-1.813, 0.635, 40.064]], "species": ["Rh", "Mo", "Rh", "Mo", "Rh", "Rh", "Mo", "Mo", "Rh", "Rh", "Rh", "Rh", "Rh", "Rh", "Rh", "Rh", "Ge", "Ge", "Ge", "Ge", "Rh", "Ge", "Ge", "Rh", "Rh", "Rh", "Ge", "Ge", "Ge", "Ge", "Ge", "Ge", "Ge", "Ge", "Ge", "Ge", "Ge", "Ge", "Ge", "Ge", "Ge", "Ge", "Ge", "Ge", "Ge", "Ge", "Ge", "Ge", "Ge", "Ge", "Ge", "Ge", "Ge", "Ge", "Ge", "Ge", "Ge", "Ge", "Ge", "Ge", "Ge", "Ge", "Ge", "Ge", "Ge", "Ge", "Ge", "Ge", "Ge", "Ge", "Ge", "Ge", "Ge", "Ge", "Ge", "Ge", "Ge", "Ge", "Ge", "Ge", "Ge", "Ge", "Ge", "Ge", "Ge", "Ge", "Ge", "Ge", "Ge", "Ge", "Ge", "Ge", "Ge", "Ge", "Ge", "Ge", "Rh", "Rh", "Ge", "Rh", "Rh", "Ge", "Ge", "Ge", "Ge", "Ge", "Ge", "Rh", "Rh", "Rh", "Rh", "Ge", "Rh", "Rh", "Rh", "Rh", "Mo", "Mo", "Rh", "Mo", "Rh", "Mo", "Rh", "Rh", "Rh", "Rh", "Rh", "Rh", "Rh", "Rh", "Rh", "Mo", "Mo", "Rh", "Rh", "Rh", "Rh", "Mo", "Mo", "Rh", "Rh", "Rh", "Rh", "Rh", "Rh", "Rh", "Rh"], "cartesian_positions_angstrom": [[-0.968, 4.288, -16.16], [-0.974, 1.5, -16.133], [-6.931, 1.348, -15.974], [-6.927, 4.37, -15.974], [-9.408, 4.403, -15.8], [-3.539, 1.555, -15.75], [-3.528, 4.256, -15.72], [-9.425, 1.341, -15.689], [-11.383, 0.032, -14.622], [-11.181, 2.897, -14.543], [-5.46, 2.859, -14.28], [-5.194, 5.652, -14.236], [-8.179, 2.816, -14.09], [-1.875, 2.996, -14.031], [-2.11, 0.016, -13.974], [-7.952, 5.61, -13.778], [-3.691, 1.62, -13.115], [-10.045, 4.461, -12.895], [-0.375, 1.469, -12.953], [-6.824, 1.632, -12.418], [-10.089, 1.333, -12.383], [-6.03, 4.315, -12.338], [-1.202, 4.378, -12.023], [-3.585, 3.77, -11.923], [-8.289, 3.624, -11.499], [-11.251, 4.748, -10.681], [-12.047, 1.298, -10.482], [-2.56, 2.043, -10.29], [-3.936, 5.516, -10.199], [-9.455, 1.921, -10.093], [-6.104, 1.137, -10.058], [-8.19, 5.424, -9.896], [-0.007, 4.366, -8.278], [-6.002, 2.778, -8.098], [-4.03, 4.311, -8.028], [-2.031, 2.924, -8.012], [-10.096, 2.887, -7.93], [-8.026, 4.158, -7.865], [-2.007, 1.419, -6.02], [-10.033, 1.419, -6.02], [-6.02, 1.419, -6.02], [0.0, 0.0, -6.02], [-8.027, 0.0, -6.02], [-4.013, 0.0, -6.02], [0.0, 4.257, -4.013], [-8.027, 4.257, -4.013], [-4.013, 4.257, -4.013], [-10.033, 2.838, -4.013], [-6.02, 2.838, -4.013], [-2.007, 2.838, -4.013], [-10.033, 1.419, -2.007], [-6.02, 1.419, -2.007], [-2.007, 1.419, -2.007], [-8.027, 0.0, -2.007], [-4.013, 0.0, -2.007], [0.0, 0.0, -2.007], [-8.027, 4.257, 0.0], [-4.013, 4.257, 0.0], [0.0, 4.257, 0.0], [-6.02, 2.838, 0.0], [-2.007, 2.838, 0.0], [-10.033, 2.838, 0.0], [-6.02, 1.419, 2.007], [-2.007, 1.419, 2.007], [-10.033, 1.419, 2.007], [-4.013, 0.0, 2.007], [0.0, 0.0, 2.007], [-8.027, 0.0, 2.007], [-4.013, 4.257, 4.013], [0.0, 4.257, 4.013], [-8.027, 4.257, 4.013], [-2.007, 2.838, 4.013], [-10.033, 2.838, 4.013], [-6.02, 2.838, 4.013], [-2.007, 1.419, 6.02], [-10.033, 1.419, 6.02], [-6.02, 1.419, 6.02], [0.0, 0.0, 6.02], [-8.027, 0.0, 6.02], [-4.013, 0.0, 6.02], [-5.997, 2.849, 8.016], [-8.063, 4.203, 7.964], [-3.961, 4.254, 8.045], [-0.028, 4.264, 8.023], [-10.071, 2.811, 8.068], [-2.0, 2.755, 8.142], [-6.039, 1.27, 9.906], [-8.118, 0.004, 9.885], [-3.982, -0.052, 10.096], [-10.016, 1.537, 10.219], [0.012, 5.765, 9.971], [-2.024, 1.511, 10.382], [-6.245, 2.662, 11.88], [-11.74, 4.002, 11.662], [-4.053, 3.99, 11.975], [-8.132, 4.286, 11.866], [-1.857, 2.983, 12.413], [-9.847, 2.597, 12.438], [-11.974, 1.822, 13.394], [-7.478, 0.55, 13.265], [-10.675, -0.268, 13.428], [-5.313, 5.074, 13.86], [-0.962, 4.661, 14.088], [-2.802, 2.118, 14.462], [-5.929, 2.191, 14.415], [-8.692, 2.196, 14.617], [-8.754, 4.848, 14.786], [-4.38, 0.689, 15.675], [-10.838, 3.204, 15.289], [-4.394, 3.574, 15.776], [-1.459, 0.616, 15.952], [-11.008, 0.693, 15.794], [-7.162, 3.579, 16.131], [-1.473, 3.52, 16.173], [-7.212, 0.775, 16.153], [-9.332, 4.979, 17.19], [-9.2, 2.185, 17.332], [-3.103, 5.022, 17.517], [-3.101, 2.025, 17.584], [-5.612, 2.098, 17.816], [-5.611, 5.003, 17.827], [-11.828, 4.795, 17.823], [-11.769, 2.14, 17.718], [-7.612, 0.686, 18.841], [-1.553, 3.506, 19.105], [-7.573, 3.549, 18.856], [-1.466, 0.636, 19.105], [-4.09, 3.556, 19.56], [-10.162, 0.726, 19.391], [-4.042, 0.664, 19.615], [-10.104, 3.49, 19.402], [-6.026, 4.971, 20.605], [-11.974, 2.15, 20.678], [-6.01, 2.095, 20.575], [-11.926, 4.879, 20.677], [-8.511, 4.966, 20.981], [-2.484, 2.128, 21.212], [-8.476, 2.065, 21.0], [-2.442, 4.911, 21.205], [-10.327, 0.724, 22.201], [-4.452, 3.551, 22.231], [-10.265, 3.454, 22.296], [-4.402, 0.666, 22.285], [-7.022, 3.546, 22.74], [-0.865, 0.685, 22.734], [-6.938, 0.655, 22.74], [-0.81, 3.503, 22.803]]}, "structure_relaxed_in_r2scan": {"lattice_angstrom": [[0.0, 5.676, 0.0], [-12.04, 0.0, 0.0], [-1.793, 0.658, 40.0]], "species": ["Rh", "Mo", "Rh", "Mo", "Rh", "Rh", "Mo", "Mo", "Rh", "Rh", "Rh", "Rh", "Rh", "Rh", "Rh", "Rh", "Ge", "Ge", "Ge", "Ge", "Rh", "Ge", "Ge", "Rh", "Rh", "Rh", "Ge", "Ge", "Ge", "Ge", "Ge", "Ge", "Ge", "Ge", "Ge", "Ge", "Ge", "Ge", "Ge", "Ge", "Ge", "Ge", "Ge", "Ge", "Ge", "Ge", "Ge", "Ge", "Ge", "Ge", "Ge", "Ge", "Ge", "Ge", "Ge", "Ge", "Ge", "Ge", "Ge", "Ge", "Ge", "Ge", "Ge", "Ge", "Ge", "Ge", "Ge", "Ge", "Ge", "Ge", "Ge", "Ge", "Ge", "Ge", "Ge", "Ge", "Ge", "Ge", "Ge", "Ge", "Ge", "Ge", "Ge", "Ge", "Ge", "Ge", "Ge", "Ge", "Ge", "Ge", "Ge", "Ge", "Ge", "Ge", "Ge", "Ge", "Rh", "Rh", "Ge", "Rh", "Rh", "Ge", "Ge", "Ge", "Ge", "Ge", "Ge", "Rh", "Rh", "Rh", "Rh", "Ge", "Rh", "Rh", "Rh", "Rh", "Mo", "Mo", "Rh", "Mo", "Rh", "Mo", "Rh", "Rh", "Rh", "Rh", "Rh", "Rh", "Rh", "Rh", "Rh", "Mo", "Mo", "Rh", "Rh", "Rh", "Rh", "Mo", "Mo", "Rh", "Rh", "Rh", "Rh", "Rh", "Rh", "Rh", "Rh"], "cartesian_positions_angstrom": [[-0.973, 4.302, -16.081], [-0.938, 1.49, -16.078], [-6.93, 1.371, -15.956], [-6.932, 4.325, -15.978], [-9.408, 4.401, -15.765], [-3.492, 1.53, -15.706], [-3.504, 4.241, -15.655], [-9.408, 1.359, -15.682], [-11.335, 0.039, -14.585], [-11.175, 2.906, -14.534], [-5.446, 2.817, -14.244], [-5.189, 5.634, -14.276], [-8.169, 2.819, -14.096], [-1.839, 2.982, -13.986], [-2.034, 0.001, -13.929], [-7.932, 5.624, -13.788], [-3.675, 1.582, -13.128], [-10.042, 4.453, -12.847], [-0.343, 1.474, -12.889], [-6.809, 1.617, -12.396], [-10.072, 1.354, -12.381], [-6.046, 4.325, -12.35], [-1.171, 4.37, -11.969], [-3.596, 3.781, -11.975], [-8.258, 3.569, -11.527], [-11.228, 4.84, -10.637], [-12.051, 1.375, -10.368], [-2.61, 2.053, -10.308], [-3.98, 5.508, -10.196], [-9.459, 1.866, -10.075], [-6.14, 1.12, -10.016], [-8.214, 5.363, -9.886], [-0.011, 4.389, -8.272], [-6.01, 2.77, -8.092], [-4.038, 4.309, -8.026], [-2.031, 2.928, -8.025], [-10.111, 2.886, -7.927], [-8.031, 4.134, -7.844], [-2.007, 1.419, -6.02], [-10.033, 1.419, -6.02], [-6.02, 1.419, -6.02], [0.0, 0.0, -6.02], [-8.027, 0.0, -6.02], [-4.013, 0.0, -6.02], [0.0, 4.257, -4.013], [-8.027, 4.257, -4.013], [-4.013, 4.257, -4.013], [-10.033, 2.838, -4.013], [-6.02, 2.838, -4.013], [-2.007, 2.838, -4.013], [-10.033, 1.419, -2.007], [-6.02, 1.419, -2.007], [-2.007, 1.419, -2.007], [-8.027, 0.0, -2.007], [-4.013, 0.0, -2.007], [0.0, 0.0, -2.007], [-8.027, 4.257, 0.0], [-4.013, 4.257, 0.0], [0.0, 4.257, 0.0], [-6.02, 2.838, 0.0], [-2.007, 2.838, 0.0], [-10.033, 2.838, 0.0], [-6.02, 1.419, 2.007], [-2.007, 1.419, 2.007], [-10.033, 1.419, 2.007], [-4.013, 0.0, 2.007], [0.0, 0.0, 2.007], [-8.027, 0.0, 2.007], [-4.013, 4.257, 4.013], [0.0, 4.257, 4.013], [-8.027, 4.257, 4.013], [-2.007, 2.838, 4.013], [-10.033, 2.838, 4.013], [-6.02, 2.838, 4.013], [-2.007, 1.419, 6.02], [-10.033, 1.419, 6.02], [-6.02, 1.419, 6.02], [0.0, 0.0, 6.02], [-8.027, 0.0, 6.02], [-4.013, 0.0, 6.02], [-6.001, 2.852, 8.011], [-8.07, 4.198, 7.944], [-3.967, 4.246, 8.036], [-0.025, 4.263, 8.023], [-10.069, 2.804, 8.068], [-1.997, 2.766, 8.127], [-6.036, 1.266, 9.895], [-8.116, -0.003, 9.855], [-3.969, -0.053, 10.076], [-9.995, 1.556, 10.229], [0.006, 5.798, 9.956], [-2.03, 1.526, 10.372], [-6.28, 2.623, 11.892], [-11.703, 4.068, 11.706], [-4.08, 3.982, 11.983], [-8.056, 4.341, 11.877], [-1.847, 3.056, 12.33], [-9.811, 2.663, 12.425], [-11.95, 1.895, 13.365], [-7.458, 0.587, 13.332], [-10.64, -0.176, 13.448], [-5.309, 5.102, 13.867], [-0.908, 4.653, 14.128], [-2.742, 2.205, 14.46], [-5.971, 2.219, 14.469], [-8.756, 2.172, 14.652], [-8.726, 4.812, 14.773], [-4.388, 0.723, 15.683], [-10.923, 3.263, 15.276], [-4.42, 3.59, 15.748], [-1.48, 0.646, 15.954], [-11.006, 0.716, 15.783], [-7.227, 3.541, 16.194], [-1.489, 3.528, 16.231], [-7.213, 0.748, 16.209], [-9.327, 4.989, 17.208], [-9.201, 2.122, 17.338], [-3.128, 5.033, 17.527], [-3.138, 2.06, 17.569], [-5.625, 2.11, 17.82], [-5.615, 4.992, 17.807], [-11.848, 4.881, 17.865], [-11.754, 2.128, 17.686], [-7.58, 0.686, 18.884], [-1.526, 3.497, 19.09], [-7.577, 3.562, 18.877], [-1.495, 0.707, 19.1], [-4.069, 3.562, 19.56], [-10.128, 0.726, 19.396], [-4.053, 0.682, 19.594], [-10.117, 3.502, 19.382], [-6.013, 4.957, 20.616], [-11.968, 2.146, 20.67], [-5.996, 2.124, 20.572], [-11.92, 4.918, 20.622], [-8.489, 4.93, 21.001], [-2.487, 2.124, 21.21], [-8.464, 2.112, 21.049], [-2.431, 4.94, 21.169], [-10.302, 0.698, 22.18], [-4.403, 3.557, 22.229], [-10.302, 3.506, 22.269], [-4.388, 0.678, 22.275], [-6.955, 3.556, 22.741], [-0.843, 0.692, 22.701], [-6.913, 0.674, 22.719], [-0.83, 3.542, 22.757]]}}], "notes_on_the_results": {"notes": ["at hole barriers under 0.02 eV the Fermi level is inside r²SCAN's own valence band, whose holes may hold the barrier up", "in all of its cells the two crystals have mixed, so the interface isn't abrupt: the barrier there is that of the mixed layer found, and not of the contact's own crystal and face, and the interface energy includes the heat of that reaction, as far as this thin cell and short search let it go", "the search could add or remove atoms at the chemical potentials given, as if from a reservoir, and the interface energy includes what that gained; had the two crystals been their only source, with pure elements left over, the same cells would give 0.23 J/m², or less if those elements reacted in turn"]}, "run_times": ["structure search with the learned potential PET-MAD, 2 runs (147 to 184 atoms): 641 to 849 s each on 16 vCPUs (Intel Xeon).", "r²SCAN relaxation in our DFT code, 2 runs (147 to 184 atoms): 399 to 534 s each on 16 vCPUs (Intel Xeon).", "r²SCAN single point in our DFT code (184 atoms): 375 s on 60 vCPUs (AMD EPYC).", "r²SCAN single point in our DFT code (147 atoms): 242 s on 16 vCPUs (AMD EPYC)."]}